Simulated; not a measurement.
{"formula": "Zr2Pd2Cu", "space_group": "P4/mbm", "property": "electric field gradients and quadrupole couplings", "method": {"name": "r²SCAN", "program": "our DFT code", "known_error": "In our tests on 74 crystals, 83 quadrupole couplings of various elements lay typically 10% from the measured ones, and within 25% four times in five, though small ones can be far off."}, "notes": ["The gradients are for atoms at rest. Vzz is the tensor's principal value of largest size. A coupling is the size of eQVzz/h, for the isotope's tabulated quadrupole moment Q (Stone, IAEA, INDC(NDS)-0833, 2021).", "The gradient at Pd is what is left of large parts that cancel. In our repeats of gradients over 0.3 × 10²¹ V/m² that passed our other checks, our DFT code's and VASP's sizes differed by over a quarter at 3 of 36 sites of Pd and 12 of 55 of Pt."], "caution": "Some of these results are doubtful; see the notes after them.", "structure": {"cell": {"a": 7.262, "c": 3.427}, "sites": [["Zr", "4g", 0.1751, 0.6751, 0], ["Pd", "4h", 0.3691, 0.8691, 0.5], ["Cu", "2b", 0, 0, 0.5]], "relaxed_in": "r²SCAN", "starting_structure": "a calculated one from the Alexandria database"}, "values": {"sites": {"Zr": {"Vzz_1e21_V_per_m2": -4.19, "asymmetry": 0.7, "isotope": "91Zr", "quadrupole_coupling_size_MHz": 17.8, "highest_NQR_line_MHz": 4.96}, "Pd": {"Vzz_1e21_V_per_m2": 10.9, "asymmetry": 0.54, "isotope": "105Pd", "quadrupole_coupling_size_MHz": 174, "highest_NQR_line_MHz": 49.6}, "Cu": {"Vzz_1e21_V_per_m2": 2.85, "asymmetry": 0.0, "Vzz_axis": "along c", "isotope": "63Cu", "quadrupole_coupling_size_MHz": 15.2, "highest_NQR_line_MHz": 7.59}}}, "ground_state": {"method": "r²SCAN", "program": "our DFT code", "energy_above_hull_meV_per_atom": 143, "magnetic_order": "none"}, "notes_on_the_results": {"notes": ["By Löwdin's projections, Cu's d orbitals hold 9.73 electrons, and dxy + dx²−y² − (dxz + dyz)/2 − dz² is −0.03, with z along the axis of Vzz. These counts move charge from anions to cations, so they compare only between sites with like neighbours, and to about 0.03 electron. A positive imbalance makes Vzz more positive, but uneven p orbitals, which aren't counted, often outweigh it.", "At Zr and Pd, a coarser mesh of k-points may change the gradient by up to a quarter, or by 0.04 × 10²¹ V/m² where it is small."]}, "run_times": {"this_property": ["Our DFT code, r²SCAN single point with electric field gradients, 2 runs (10 atoms): 10 s (2,160 k-points) and 16 s (1,078 k-points) on 16 vCPUs.", "Our DFT code, r²SCAN single point (10 atoms, 504 k-points): 60 s on 4 vCPUs (Intel Xeon).", "Together these used 11 vCPU-minutes."]}}